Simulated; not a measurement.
{"formula": "CaSc2ZrO6", "space_group": "R3", "property": "large polarons", "method": {"name": "r²SCAN, by Fröhlich's model and Feynman's solution of it, from the band masses, the Born charges and the vibrations at Γ", "program": "dft", "known_error": "In our tests on six simple semiconductors and halides, the electrons' coupling lay within 20% of the value that follows from measurements in five (listed by Devreese, arXiv:cond-mat/0004497) and was half of it in CuCl (whose measured phonon we took from memory), and holes, edges of d or f bands and compounds of Pb, Bi or Po weren't tested."}, "notes": ["Masses are in electron masses, at the polar phonons' energy from each band edge, and α is the Fröhlich coupling. The model leaves out short-range forces, which can trap a carrier whatever its α.", "Here k is in the reciprocal vectors of the cell that is given.", "The remaining notes are on the crystal's structure and ground state.", "The gap in r²SCAN is typically 20 to 30% too narrow, by our tests."], "structure": {"cell": {"a": 5.476, "c": 14.448}, "sites": [["Ca", "3a", 0, 0, 0], ["Sc", "3a", 0, 0, 0.2203], ["Sc", "3a", 0, 0, 0.7224], ["Zr", "3a", 0, 0, 0.5124], ["O", "9b", 0.0236, 0.3503, 0.7896], ["O", "9b", 0.0767, 0.7132, 0.2839]], "relaxed_in": "r²SCAN", "starting_structure": "a calculated one from the Alexandria database"}, "values": {"electron_frohlich_coupling": 5.95, "electron_polaron_binding_meV": null, "electron_polaron_mass_m_e": null, "hole_frohlich_coupling": 4.5, "hole_polaron_binding_meV": 395, "hole_polaron_mass_m_e": null, "mean_longitudinal_polar_phonon_meV": 82}, "ground_state": {"method": "r²SCAN", "program": "dft", "energy_above_hull_meV_per_atom": 41, "magnetic_order": "none"}, "notes_on_the_results": {"notes": ["ε∞ is 4.17 and ε₀ is 17.5, and 1/ε∞ − 1/ε₀, as a mean over directions, is 0.183. The longitudinal polar modes that screen most lie at about 82 meV.", "Electrons, at a point near k = (0.28, 0.36, 0): the conductivity mass is 4.9, and α uses ⟨√m⟩² = 6.2. Summed over the polar modes, α is 5.95, and with a mean phonon of 82 meV the length √(ħ/2mω) is 2.7 Å. The polaron is bound by 543 meV, and its mass is 61. With the band's anisotropy, the coupling adds to the polaron's mass, to first order, as α = 7.95 would in a round band. By direction and band, the masses run from about 1.8 to 54 or more, so one mass stands for them only roughly. The polaron's binding and mass count as no value, since so strongly coupled a carrier may well trap itself and hop, which a large polaron's model doesn't describe. Many carriers would lie further from the edge than the band was followed, so the conductivity mass and the polaron's mass are rough.", "Holes, at the zone-boundary point k = (0.5, 0, 0.5): the conductivity mass is 4.1, and α uses ⟨√m⟩² = 3.6. Summed over the polar modes, α is 4.50, and with a mean phonon of 82 meV the length √(ħ/2mω) is 3.6 Å. The polaron is bound by 395 meV, and its mass is 17. With the band's anisotropy, the coupling adds to the polaron's mass, to first order, as α = 5.50 would in a round band. By direction and band, the masses run from about 1.9 to 12 or more, so one mass stands for them only roughly. The polaron's mass counts as no value, since at so strong a coupling it rises steeply with any error in α, and the carrier may trap itself. Many carriers would lie further from the edge than the band was followed, so the conductivity mass and the polaron's mass are rough.", "Each band within 0.12 eV of an edge is calculated out to 0.4 Å⁻¹ from it, and interpolated smoothly between the calculated directions. The conductivity mass is from the carriers' mean squared speed in those bands, by Boltzmann's weights. Their kT is set to two fifths of the phonons' energy, so that a parabolic band's current would be carried at that energy.", "For the coupling and the range of masses, a band is taken as a parabola in each direction, which understates α and the polaron's mass where it flattens further out. Where it doesn't reach the phonons' energy, the parabola is fitted where it comes nearest to that, and is rough. In the coupling, a split-off band counts by its Boltzmann factor at 300 K, or is left out if it's over 0.04 eV away and flat in some direction. A polaron's mass is the conductivity mass times the factor that Feynman's whole solution gives for the ellipsoid that best fits its band."]}, "run_times": {"this_property": ["r²SCAN DFPT Γ-point phonons, permittivity and Born charges with their ground state (10 atoms, 98 k-points, further k-points of its own for the field's response): 40 s on 16 vCPUs (Intel Xeon).", "r²SCAN single point with band energies, 2 runs (10 atoms, 98 k-points): 14 s (bands at 189 k-points) and 15 s (bands at 393 k-points) on 16 vCPUs (Intel Xeon).", "r²SCAN single point with band energies (10 atoms, 98 k-points, bands at 1 k-point): 11 s on 4 vCPUs (Intel Xeon).", "Together these used 19 vCPU-minutes."]}}